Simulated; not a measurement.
{"formula": "Y2Pd3Ga5", "space_group": "Ibam", "property": "optical response and colour of a metal", "method": {"name": "r²SCAN", "program": "dft", "known_error": "In our tests on 21 metals, its reflectance near 633 nm missed the measured one by 4 percentage points in the median, but by 19 to 28 in copper, TiN and AuAl₂, and in an earlier test by 38 in VN."}, "notes": ["The spectrum is that of independent particles, without local fields or spin–orbit coupling. The free electrons' damping isn't calculated, but taken as 0.1 eV. The transitions between bands are smeared by 0.1 eV, and their lifetimes, which would smooth peaks and dips, are left out.", "A reflectance is a flat surface's at normal incidence, and the colour is that of its mirror reflection in daylight. They and ε are means over polarisations. The film is free-standing and has that mean ε, and the sunlight is AM1.5G. The sphere is far smaller than the wavelength, and a value for a range is a mean over photon energy. The dip is the lowest clear local minimum from 390 to 750 nm, and its place is only rough.", "The lowest plasmon is taken as the first energy at which ε₁ rises through zero with an ε₂ under 2, or under 5 if that zero is sharp. The strongest peak of energy loss can lie far higher. Over 8 eV ε₁ often grazes zero, so the plasmon can be many eV wide, and another zero could have counted. Its energy hasn't been tested against measurement."], "values": {"unscreened_plasma_energy_of_free_electrons_eV": 2.92, "least_unscreened_plasma_energy_over_polarisations_eV": 2.59, "polarisation_of_plasmon_and_onset": "along c", "lowest_plasmon_eV": 13.72, "interband_onset_eV": null, "reflectance_percent": {"450 nm": 43, "550 nm": 47, "633 nm": 56, "650 nm": 56}, "permittivity_at_633_nm": {"ε1": -4.3, "ε2": 15}, "dip_in_reflectance": {"wavelength_nm": 420, "reflectance_percent": 42}, "interband_ε2": {"0.5 eV": 70, "0.75 eV": 64, "1 eV": 42, "1.25 eV": 27, "1.5 eV": 22, "2 eV": 14, "3 eV": 12, "5 eV": 7.6}, "plasmonic_quality_−ε1/ε2_at_633_nm": 0.29, "colour_CIELAB": {"L*": 75, "a*": 4, "b*": 6, "C*": 7}, "sunlight_absorbed_by_an_opaque_piece_percent": 42, "daylight_through_a_10_nm_film_percent": 33, "width_of_hyperbolic_range_eV": 0.0, "absorption_of_a_small_sphere_in_water_um2_per_um3": {"400 to 700 nm": 18, "700 to 1350 nm": 5.5}, "mean_interband_ε2_from_800_to_2500_nm": 44}, "structure": {"cell": {"a": 10.124, "b": 12.653, "c": 5.684}, "sites": [["Y", "8j", 0.2266, 0.3609, 0], ["Pd", "4a", 0, 0, 0.25], ["Pd", "8j", 0.0952, 0.6444, 0], ["Ga", "4b", 0.5, 0, 0.25], ["Ga", "8g", 0, 0.2086, 0.25], ["Ga", "8j", 0.168, 0.0982, 0]], "relaxed_in": "r²SCAN", "starting_structure": "a calculated one from the Alexandria database"}, "ground_state": {"method": "r²SCAN", "program": "dft", "energy_above_hull_meV_per_atom": 0, "magnetic_order": "none"}, "notes_on_the_results": {"notes": ["The free electrons' plasma energy is 2.92 eV (2.6 along a, 2.7 along b and 3.4 along c). The plasmon is given for light polarised along c, where the crystal conducts best. That polarisation's ε₁ first rises through zero at 0.54 eV, but with an ε₂ of 84 that is too damped to count as a plasmon. The lowest zero that is sharp, or has little loss, is the plasmon at 13.72 eV.", "For light polarised along c, the ε₂ of the transitions between bands is already over 1 at 0.3 eV, the lowest energy that is looked at, so no onset is given. A clear window, in which it stays under 1 just above the plasmon, is looked for only where the plasmon lies under 5 eV.", "At 633 nm, depending on the polarisation, it reflects 56% along a, 50% along b and 60% along c, a contrast of 10 points.", "The absorption of a small sphere of it in water has no strong, clear peak between 0.5 and 5 eV, but rises to 69 μm² per μm³ by 5 eV. The sphere's plasmon needs ε₁ near −3.5 and a small ε₂.", "From 3.53 eV to 4.32 eV, ε₁ is negative for one polarisation and positive for another, and that is the widest of several such stretches. But to count as hyperbolic it has to be larger in size than ε₂ in both, and no such range is 0.05 eV wide. Within that stretch it comes nearest at 3.84 eV, where ε is −0.77 + 11i along a, 0.61 + 11i along b and −2.0 + 10i along c."]}, "run_times": {"this_property": ["r²SCAN single point with independent-particle optics (20 atoms, 192 k-points, 96-point k-mesh for the optics, 300 bands, k·p interpolation between the k-points): 2.1 min on 16 vCPUs (Intel Xeon)."]}}